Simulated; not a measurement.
{"formula": "TiV2Rh9", "space_group": "P4/mmm", "property": "plasma frequency and Fermi velocity", "method": {"name": "r²SCAN", "program": "The DFT code and BoltzTraP2 26.3.1", "known_error": "In our tests on 28 metals, its plasma frequencies missed the measured ones by 13% in the median and were mostly too high, most of all in the magnets Fe and FeSn, at 1.7 and 2.6 times the measured."}, "notes": ["BoltzTraP2 interpolated the bands from 767 irreducible k-points. The sums over the Fermi surface are at 300 K, without spin–orbit coupling. The plasma frequency is Drude's, unscreened. All electrons are taken to have one mean free path λ, which isn't calculated. Correlations that make electrons heavier are left out."], "values": {"plasma_frequency_eV": 5.3, "rms_fermi_velocity_1e5_m_per_s": 5.16, "resistivity_times_mean_free_path_1e-16_ohm_m2": 9.54, "lowest_plasma_frequency_eV": 5.02, "highest_plasma_frequency_eV": 5.44, "resistivity_times_mean_free_path_along_best_axis_1e-16_ohm_m2": 8.88, "resistivity_times_mean_free_path_along_worst_axis_1e-16_ohm_m2": 11.2}, "structure": {"cell": {"a": 3.788, "c": 11.376}, "sites": [["Ti", "1a", 0, 0, 0], ["V", "2g", 0, 0, 0.3323], ["Rh", "1c", 0.5, 0.5, 0], ["Rh", "2e", 0, 0.5, 0.5], ["Rh", "2h", 0.5, 0.5, 0.3353], ["Rh", "4i", 0, 0.5, 0.1718]], "relaxed_in": "r²SCAN", "starting_structure": "a calculated one from the Alexandria database"}, "ground_state": {"method": "r²SCAN", "program": "dft", "energy_above_hull_meV_per_atom": 0, "magnetic_order": "none"}, "notes_on_the_results": {"notes": ["The plasma frequency is 5.44 eV in the ab plane and 5.02 along c, with a root mean square of 5.30. On their own k-mesh, these sums have 0.55 states per eV and atom at the Fermi level.", "The resistivity times λ is 8.88 × 10⁻¹⁶ Ω m² in the ab plane and 11.2 along c, with a harmonic mean of 9.54."]}, "run_times": {"this_property": ["r²SCAN single point with band energies (12 atoms, 288 k-points, bands at 56 k-points): 24 s on 4 vCPUs (AMD EPYC).", "r²SCAN single point with band energies, 6 runs (12 atoms, 288 k-points): from 11 s (bands at 126 k-points) to 23 s (bands at 320 k-points) on 16 vCPUs (AMD EPYC), summing to 1.9 min.", "BoltzTraP2, band interpolation and Boltzmann transport, 4 runs (12 atoms, 15 bands): from 5 s (56 irreducible k-points) to 15 s (767 irreducible k-points) on 4 vCPUs (AMD EPYC), summing to 34 s.", "Together these used 35 vCPU-minutes."]}}